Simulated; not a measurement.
{"material": "amorphous SiO₂/largely crystalline HfO₂ with an oxide layer of 75% Lu and 25% Sn", "family": "dipole layers between amorphous silica and largely crystalline hafnia", "design": {"dopant": "Sn", "codopant": "Lu", "share": 75}, "added_cations_1e14_per_cm2": {"Lu": 5.44, "Sn": 1.81}, "method": "Learned potentials made this structure. NEP89 quenched the two films, and PET-MAD relaxed them, and then, with every mass set to 25 u, melted the middle of the stack at 5000 K, held it at 3200 K for 4.5 ps, cooled it to 1400 K in 9 ps and then to 100 K, and relaxed it. r²SCAN at 500 eV (PAW, Γ point, dipole correction) then relaxed it for up to 12 steps, towards 0.12 eV/Å. Atoms tagged 0 stayed where the potentials put them, and those tagged 2 moved as one body. The undoped stacks' and crystalline oxides' values were calculated beforehand in the DFT code, with the same PAW files. A threshold shift is the vacuum step of a blank, which is the same stack with a layer of HfO₂, less this stack's.", "check_against_measurements": "This method missed its check: for six elements, differences between mean shifts were 0.32 V off, where 0.25 was allowed and predicting no change gives 0.44. That supports a large change's direction, and not its size. The other quantities are unchecked. No measured shift was compared for Lu. No measured shift was compared for Sn.", "limits": "There is no silicon channel, gate metal or fixed charge, and the layer was put at the interface by hand. The potentials have no explicit long-range electrostatics. PET-MAD's energies favour large dipoles more than r²SCAN's do, so it probably exaggerates differences between layers. The slab's free faces can set its gap. The melt's height is fixed by an assumed volume for each oxide, which the added thickness mostly repeats.", "note": "This is one small glass. Its step scatters from glass to glass by 0.6 to 1.2 V, depending on the layer, so only the mean of many is a prediction. A state's shares are as the DFT code divides it among the atoms, and another division would give other shares.", "zero_of_the_shifts": "The blank only adds HfO₂ to HfO₂, which should shift nothing, yet its vacuum step lies 0.26 ± 0.05 V from that of the stack with no layer, for an unknown cause. So the zero of these shifts is unsure by about that much, and those from the blank were mostly more negative than the measured ones.", "threshold_shift_of_all_cells_V": {"mean": -0.332, "standard_error": 0.072, "cells": 120, "mean_from_the_stack_with_no_layer": -0.061}, "r2SCAN": {"vacuum_step_hafnia_less_silica_eV": -1.187, "slab_gap_eV": 3.808, "highest_filled_state_shares": {"O": 0.92, "Si": 0.0, "Hf": 0.04, "Lu": 0.04, "Sn": 0.0}, "lowest_empty_state_shares": {"O": 0.56, "Si": 0.03, "Hf": 0.16, "Lu": 0.04, "Sn": 0.21}, "threshold_shift_V": -0.363, "largest_force_left_eV_per_angstrom": 0.085, "dopants": {"Lu": {"effective_coordination_number": 4.89, "oxygen_bond_angstrom": 2.193, "share_of_its_oxygens_on_Si": 0.67, "share_of_its_oxygens_on_Hf": 0.46}, "Sn": {"effective_coordination_number": 5.25, "oxygen_bond_angstrom": 2.055, "share_of_its_oxygens_on_Si": 0.3, "share_of_its_oxygens_on_Hf": 0.6}}, "Si_O_Si_bridges": 37, "oxygens_on_one_Si": 22, "O_O_bonds": 0}, "structure_from_the_learned_potentials": {"cell_angstrom": [10.5, 10.5, 29.0], "elements": "O O Si O O O O O O O Si O O O Si Si O O Si Si O O Si Si O O Si O Si Si O Si Si Si Si Si O Si Si O Si O Si O O O O O Si O O O O O O Si O O O O O O O Si O O Si O O O O O Hf O O Hf O O O O O Hf Hf Hf O Hf O O O O Hf O O O Hf O O Hf Hf O O O O O O O Hf O O O Hf Hf Hf O O O O O O O O Hf O O O Hf Hf Hf O Hf O Hf O O Hf O O O O Hf Hf Hf O O O Lu O O O O Sn O O Lu O O Sn Lu Lu O O O Lu Lu O", "tags": "010111010010110100001001011111000111000000000101000011110111110111111000211212212211112222212211112211211212211121122121221121121222211211221221111111111111111111111", "positions_angstrom": [[8.918, 8.432, 8.293], [2.556, 8.957, 12.391], [9.775, 1.052, 7.059], [7.804, 10.242, 10.124], [9.64, 8.29, 10.736], [5.633, 1.186, 11.241], [4.837, 8.443, 7.891], [0.66, 3.516, 13.102], [6.283, 1.078, 8.507], [0.777, 1.049, 6.472], [5.977, 7.03, 11.063], [5.702, 6.305, 5.462], [0.555, 0.25, 11.068], [5.086, 6.351, 9.854], [7.134, 6.383, 6.335], [3.417, 8.388, 11.099], [3.78, 4.45, 5.207], [2.109, 9.531, 5.347], [1.842, 8.138, 6.188], [5.511, 2.351, 7.861], [6.803, 8.066, 14.982], [2.535, 3.349, 7.161], [4.111, 5.93, 5.858], [8.871, 3.426, 10.33], [6.579, 3.515, 7.638], [2.672, 7.047, 10.587], [0.463, 1.339, 9.918], [3.478, 4.817, 11.908], [2.71, 9.294, 14.059], [8.419, 8.714, 9.827], [4.159, 5.885, 7.482], [8.142, 3.76, 7.36], [2.794, 3.078, 8.73], [0.552, 6.472, 17.602], [2.431, 5.436, 10.822], [6.51, 3.806, 14.958], [8.94, 2.442, 6.76], [2.239, 0.499, 6.045], [9.228, 8.556, 6.702], [8.087, 7.658, 5.933], [5.133, 6.892, 8.325], [8.111, 5.044, 6.335], [3.501, 2.99, 5.897], [4.367, 2.756, 8.93], [4.866, 2.257, 6.387], [10.274, 2.688, 10.473], [2.849, 6.98, 5.539], [8.96, 4.42, 11.614], [3.508, 9.333, 8.22], [3.264, 0.193, 7.326], [6.653, 6.576, 7.877], [2.259, 8.384, 7.757], [0.909, 5.418, 11.332], [2.444, 5.29, 14.693], [9.914, 5.933, 13.431], [7.775, 9.264, 14.386], [0.204, 7.961, 6.245], [2.52, 4.484, 9.504], [7.53, 2.484, 10.482], [7.83, 4.774, 15.108], [4.916, 8.134, 11.671], [1.114, 9.145, 14.395], [8.663, 4.085, 8.871], [6.797, 1.008, 10.117], [3.436, 9.455, 9.85], [6.282, 3.038, 13.533], [10.384, 4.794, 12.427], [1.904, 1.863, 9.313], [8.874, 8.496, 13.49], [9.102, 10.183, 6.45], [2.8, 1.732, 5.114], [9.939, 0.973, 8.679], [10.318, 8.03, 23.459], [5.012, 10.329, 20.242], [9.148, 1.686, 17.223], [6.818, 2.783, 23.462], [1.824, 5.114, 20.205], [1.571, 4.076, 23.833], [3.318, 1.307, 22.072], [7.028, 4.72, 18.418], [10.316, 9.282, 21.876], [3.318, 2.781, 23.459], [3.107, 3.202, 19.711], [10.058, 8.716, 19.862], [1.373, 0.394, 16.55], [0.058, 9.508, 16.179], [8.568, 1.637, 23.886], [3.318, 6.558, 22.074], [6.819, 6.557, 22.073], [8.566, 9.326, 23.834], [8.568, 5.445, 22.361], [8.153, 8.043, 19.711], [10.319, 6.56, 22.07], [1.567, 1.635, 23.884], [10.097, 1.29, 19.003], [3.771, 9.619, 17.434], [0.998, 2.724, 19.448], [10.424, 4.507, 19.763], [3.318, 8.031, 23.461], [5.068, 1.635, 23.885], [1.286, 10.486, 20.134], [3.198, 0.32, 14.297], [10.317, 1.309, 22.073], [6.891, 2.707, 16.115], [4.827, 2.602, 20.293], [5.068, 6.885, 23.886], [3.537, 4.966, 16.281], [6.817, 9.281, 21.877], [10.317, 4.032, 21.879], [4.571, 6.709, 17.091], [6.744, 9.62, 19.485], [7.222, 0.779, 16.752], [6.819, 8.03, 23.46], [6.845, 1.114, 18.658], [3.079, 2.895, 15.651], [5.064, 4.076, 23.834], [8.564, 4.077, 23.836], [3.195, 1.453, 18.459], [6.818, 1.308, 22.074], [5.106, 5.548, 20.267], [8.57, 6.885, 23.886], [5.068, 0.195, 22.361], [8.653, 5.447, 20.34], [5.306, 0.595, 15.826], [3.318, 4.031, 21.876], [3.718, 6.523, 19.001], [6.908, 6.309, 19.661], [1.567, 0.196, 22.358], [0.167, 6.955, 19.128], [5.068, 5.446, 22.361], [5.067, 9.325, 23.834], [8.566, 0.196, 22.361], [6.818, 4.03, 21.878], [8.745, 0.074, 20.206], [3.194, 10.009, 19.419], [1.566, 9.326, 23.832], [10.264, 4.996, 17.668], [8.991, 2.981, 19.404], [3.318, 9.28, 21.876], [10.318, 2.781, 23.462], [5.107, 8.49, 16.367], [1.567, 5.446, 22.361], [1.567, 6.885, 23.886], [3.694, 4.385, 18.265], [0.004, 7.545, 16.543], [5.211, 0.979, 13.545], [2.694, 8.092, 19.454], [5.225, 4.694, 15.285], [6.451, 5.918, 12.128], [10.097, 9.753, 18.187], [2.557, 3.639, 13.649], [2.13, 6.198, 17.451], [3.814, 2.457, 12.715], [0.166, 9.083, 12.25], [7.158, 7.791, 10.3], [6.982, 10.422, 13.668], [3.29, 0.994, 16.443], [6.737, 2.963, 19.869], [5.325, 3.518, 11.671], [5.584, 7.811, 19.216], [3.802, 8.39, 14.814], [6.694, 9.386, 17.437], [7.95, 6.412, 13.697], [8.511, 3.838, 17.127], [8.638, 10.028, 15.612]]}, "structure_after_r2SCAN": {"cell_angstrom": [10.5, 10.5, 29.0], "elements": "O O Si O O O O O O O Si O O O Si Si O O Si Si O O Si Si O O Si O Si Si O Si Si Si Si Si O Si Si O Si O Si O O O O O Si O O O O O O Si O O O O O O O Si O O Si O O O O O Hf O O Hf O O O O O Hf Hf Hf O Hf O O O O Hf O O O Hf O O Hf Hf O O O O O O O Hf O O O Hf Hf Hf O O O O O O O O Hf O O O Hf Hf Hf O Hf O Hf O O Hf O O O O Hf Hf Hf O O O Lu O O O O Sn O O Lu O O Sn Lu Lu O O O Lu Lu O", "tags": "010111010010110100001001011111000111000000000101000011110111110111111000211212212211112222212211112211211212211121122121221121121222211211221221111111111111111111111", "positions_angstrom": [[8.918, 8.432, 8.293], [2.544, 8.99, 12.331], [9.775, 1.052, 7.059], [7.83, 10.332, 10.127], [9.372, 8.191, 10.786], [5.529, 1.265, 11.118], [4.837, 8.443, 7.891], [0.536, 3.834, 13.059], [6.283, 1.078, 8.507], [0.777, 1.049, 6.472], [5.923, 7.154, 10.978], [5.702, 6.305, 5.462], [0.565, 0.097, 10.973], [5.052, 6.317, 9.847], [7.134, 6.383, 6.335], [3.374, 8.475, 11.032], [3.78, 4.45, 5.207], [2.109, 9.531, 5.347], [1.842, 8.138, 6.188], [5.511, 2.351, 7.861], [6.808, 8.315, 14.881], [2.535, 3.349, 7.161], [4.111, 5.93, 5.858], [8.846, 3.435, 10.342], [6.579, 3.515, 7.638], [2.612, 7.178, 10.427], [0.436, 1.297, 9.943], [3.425, 5.046, 11.817], [2.713, 9.39, 13.965], [8.316, 8.776, 9.776], [4.159, 5.885, 7.482], [8.142, 3.76, 7.36], [2.794, 3.078, 8.73], [0.388, 6.84, 17.2], [2.408, 5.565, 10.663], [6.392, 4.152, 14.589], [8.94, 2.442, 6.76], [2.239, 0.499, 6.045], [9.228, 8.556, 6.702], [8.087, 7.658, 5.933], [5.133, 6.892, 8.325], [8.111, 5.044, 6.335], [3.501, 2.99, 5.897], [4.367, 2.756, 8.93], [4.866, 2.257, 6.387], [10.178, 2.583, 10.582], [2.849, 6.98, 5.539], [8.931, 4.548, 11.519], [3.508, 9.333, 8.22], [3.264, 0.193, 7.326], [6.653, 6.576, 7.877], [2.259, 8.384, 7.757], [0.855, 5.468, 11.035], [2.333, 5.598, 14.401], [9.992, 6.4, 13.03], [7.668, 9.566, 14.229], [0.204, 7.961, 6.245], [2.609, 4.531, 9.43], [7.477, 2.54, 10.469], [7.786, 5.038, 14.693], [4.845, 8.192, 11.615], [1.122, 9.255, 14.29], [8.663, 4.085, 8.871], [6.778, 1.058, 10.11], [3.431, 9.566, 9.82], [6.131, 3.268, 13.247], [10.342, 5.053, 12.23], [1.862, 1.924, 9.358], [8.886, 8.84, 13.455], [9.102, 10.183, 6.45], [2.8, 1.732, 5.114], [9.939, 0.973, 8.679], [10.224, 8.434, 23.055], [4.944, 10.696, 19.865], [9.07, 2.096, 16.84], [6.724, 3.186, 23.058], [1.748, 5.55, 19.789], [1.477, 4.479, 23.429], [3.224, 1.711, 21.668], [6.964, 5.19, 17.962], [10.222, 9.685, 21.472], [3.224, 3.185, 23.055], [3.013, 3.428, 19.358], [10.002, 9.08, 19.482], [1.24, 0.778, 16.225], [-0.091, 9.898, 15.833], [8.474, 2.04, 23.482], [3.224, 6.962, 21.67], [6.725, 6.961, 21.669], [8.472, 9.729, 23.43], [8.474, 5.848, 21.957], [8.097, 8.456, 19.386], [10.225, 6.963, 21.666], [1.473, 2.038, 23.48], [10.017, 1.676, 18.604], [3.706, 9.943, 17.137], [0.883, 3.109, 19.11], [10.285, 4.892, 19.36], [3.224, 8.435, 23.057], [4.974, 2.039, 23.481], [1.208, 10.858, 19.766], [3.124, 0.451, 14.106], [10.223, 1.712, 21.669], [6.74, 3.153, 15.834], [4.78, 2.978, 19.926], [4.974, 7.289, 23.482], [3.464, 5.315, 15.948], [6.723, 9.684, 21.473], [10.223, 4.436, 21.475], [4.435, 6.892, 16.954], [6.718, 10.088, 19.135], [7.098, 1.232, 16.426], [6.725, 8.434, 23.056], [6.788, 1.577, 18.343], [2.999, 3.188, 15.349], [4.97, 4.479, 23.43], [8.47, 4.481, 23.432], [3.075, 1.734, 18.158], [6.724, 1.712, 21.67], [5.014, 6.005, 19.852], [8.476, 7.288, 23.482], [4.974, 0.598, 21.957], [8.517, 5.823, 19.936], [5.191, 1.103, 15.573], [3.224, 4.435, 21.472], [3.32, 6.688, 18.756], [6.795, 6.764, 19.19], [1.473, 0.599, 21.954], [0.033, 7.284, 18.747], [4.974, 5.849, 21.957], [4.973, 9.729, 23.43], [8.472, 0.6, 21.956], [6.724, 4.434, 21.474], [8.694, 0.483, 19.816], [3.116, 10.304, 19.106], [1.472, 9.729, 23.428], [10.167, 5.346, 17.263], [8.9, 3.384, 19.006], [3.224, 9.683, 21.472], [10.224, 3.185, 23.058], [5.108, 8.676, 16.354], [1.473, 5.849, 21.957], [1.473, 7.288, 23.482], [3.468, 4.62, 17.901], [-0.243, 7.907, 16.198], [5.057, 1.203, 13.343], [2.532, 8.419, 19.097], [5.136, 5.089, 14.889], [6.539, 6.159, 12.047], [10.016, 10.119, 17.824], [2.476, 3.892, 13.434], [1.968, 6.561, 17.063], [3.619, 2.622, 12.431], [0.162, 8.867, 12.186], [6.913, 8.001, 10.056], [6.771, 10.549, 13.397], [3.188, 1.284, 16.139], [6.663, 3.475, 19.441], [5.143, 3.613, 11.368], [5.619, 8.316, 18.62], [3.831, 8.547, 14.738], [6.672, 9.868, 17.097], [7.981, 6.777, 13.499], [8.45, 4.204, 16.704], [8.502, 10.504, 15.323]]}, "run_times": ["melt and quench of 2 cells with the learned potential PET-MAD, 64 runs (165 atoms): 3,863 to 7,156 s each on 4 vCPUs (AMD EPYC).", "r²SCAN relaxation, 128 runs (165 atoms): 141 to 1,082 s each on 16 vCPUs (AMD EPYC, Intel Xeon).", "HSE06 single point, 4 runs (165 atoms): 471 to 678 s each on 16 vCPUs (AMD EPYC)."]}